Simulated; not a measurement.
{"formula": "CuAlIBr3", "space_group": "P1", "property": "relaxed structure and formation energy", "method": {"name": "r²SCAN+rVV10", "program": "dft"}, "notes": ["A learned potential took the relaxation's first steps, and DFT finished it. No distortion of lower symmetry was looked for, except any that an order of spins or orbitals brings, so the crystal may be unstable against one.", "The values with spin–orbit coupling rest on a further run, with no atom moved. All the others leave it out.", "The hull is built from a list of measured and predicted phases of these elements, in the same method. Most of those were relaxed by a learned potential and then loosely by DFT, which in a few left the potential's cell as it was.", "In our tests the cohesive energies of 22 transition metals missed by 0.4 eV per atom on average, and a compound carries its elements' errors in proportion.", "A label such as Br1 counts that element's sites, in the structure's order.", "The formation energy is relative to fcc Cu, fcc Al, solid I₂ and solid Br₂.", "Our list of phases has no other structure of this formula, so none was compared.", "r²SCAN binds monovalent Cu in halides too weakly against divalent Cu and the metal, by 0.3 to 0.5 eV for each Cu atom in our tests against measurement. So it makes the real CuCl, CuBr and CuI unstable, and halides with less Cu too stable.", "r²SCAN+rVV10 puts Cu's and Ag's filled d levels too high, so such a compound's gap is typically 1 to 2 eV too narrow, and can close."], "values": {"formation_energy_eV_per_atom": -0.86, "energy_above_hull_meV_per_atom": 35, "cohesive_energy_eV_per_atom": 3.16, "band_gap_eV": 2.94, "gap_is_direct": true, "least_direct_gap_eV": 2.94, "density_g_per_cm3": 4.22, "volume_Å3_per_atom": 29.95, "magnetic_order": "none", "formation_energy_with_spin_orbit_eV_per_atom": -0.852, "band_gap_with_spin_orbit_eV": 2.91, "least_direct_gap_with_spin_orbit_eV": 2.91, "dimensions_of_bonding": 3, "is_polar": true, "nearest_neighbours_Å": {"Al–Br": 2.32, "Cu–Br": 2.46, "Al–I": 2.54}, "neighbours": {"Cu": "3 Br at 2.46 Å and 1 I at 2.55 Å [CuBr₃I tetrahedron, angles 106 to 115°]", "Al": "3 Br (2 at 2.32 and 1 at 2.33 Å) and 1 I at 2.54 Å [AlBr₃I tetrahedron]", "I": "1 Al at 2.54 Å and 1 Cu at 2.55 Å (Al–I–Cu 107°)", "Br1": "1 Al at 2.32 Å and 1 Cu at 2.46 Å (Al–Br–Cu 109°)", "Br2": "1 Al at 2.32 Å and 1 Cu at 2.46 Å (Al–Br–Cu 108°)", "Br3": "1 Al at 2.33 Å and 1 Cu at 2.46 Å (Al–Br–Cu 110°)"}, "shortest_distances_of_other_pairs_Å": {"Cu–Al": 3.88}, "lowest_mixture_of_other_formulas": [{"formula": "AlBr3", "space_group": "C2/m", "share_of_atoms": 0.667, "formation_energy_eV_per_atom": -1.246, "structure_is_by_analogy": true}, {"formula": "Cu4I5", "space_group": "I-4", "share_of_atoms": 0.3, "formation_energy_eV_per_atom": -0.215, "structure_is_from": "OQMD"}, {"formula": "Cu", "share_of_atoms": 0.033}], "energy_above_that_mixture_meV_per_atom": 35}, "structure": {"cell": {"a": 5.727, "b": 5.812, "c": 6.66, "alpha": 66.14, "beta": 65.25, "gamma": 90.65}, "sites": [["Cu", "1a", 0, 0, 0], ["Al", "1a", 0.7403, 0.237, 0.5049], ["I", "1a", 0.1366, 0.6127, 0.2474], ["Br", "1a", 0.3891, 0.3584, 0.7485], ["Br", "1a", 0.6254, 0.128, 0.2536], ["Br", "1a", 0.8574, 0.8877, 0.7436]], "relaxed_in": "r²SCAN+rVV10", "before_relaxation": {"source": "a calculated one from the Open Quantum Materials Database", "space_group": "P1", "cell": {"a": 6.129, "b": 6.218, "c": 6.779, "alpha": 64.18, "beta": 63.35, "gamma": 89.69}, "sites": [["Cu", "1a", 0, 0, 0], ["Al", "1a", 0.7416, 0.2399, 0.5059], ["I", "1a", 0.1137, 0.6119, 0.2475], ["Br", "1a", 0.3863, 0.3359, 0.7537], ["Br", "1a", 0.6509, 0.1381, 0.2517], ["Br", "1a", 0.8521, 0.9073, 0.7512]]}}, "notes_on_the_results": {"notes": ["Through its 1 I and 3 Br, Cu shares corners with 4 Al. Through its 1 I and 3 Br, Al shares corners with 4 Cu.", "The AlBr₃ in the mixture lies 26 meV per atom below a measured form, which is in space group P2_1/c (COD 1557154).", "No moments survive from a start with parallel spins.", "The band gap is direct, at Γ. The valence bands are as high at the zone-boundary point k = (0.5, 0.5, 0.5), to within 0.01 eV. Here k is in the reciprocal axes of the conventional cell."], "on_the_method": {"known_error": "On compounds with a large volume per atom in our tests, it missed measured formation enthalpies by 0.06 eV per atom and volumes by 1.7% on average. Its competing phases and elements may have used any of our builds. Put on one zero, their energies agreed within 0.13 meV per atom in nine of ten, but about one magnetic run in fifty ended in another state."}}, "run_times": {"relaxation_and_ground_state": ["The learned potential PET-MAD, first guess at the structure, which DFT may not use (6 atoms): 15 s on 4 vCPUs (AMD EPYC).", "r²SCAN+rVV10 single point, 2 runs (6 atoms): 14 s (45 k-points) and 39 s (4×4×4 k-mesh, spin-polarised) on 4 vCPUs (Intel Xeon).", "r²SCAN+rVV10 single point (6 atoms, 280 k-points): 16 s on 16 vCPUs (Intel Xeon).", "r²SCAN+rVV10 relaxation (6 atoms, 4×4×4 k-mesh, 6 steps): 14 s on 16 vCPUs (Intel Xeon).", "r²SCAN+rVV10 single point with band energies (6 atoms, 4×4×4 k-mesh, bands at 196 k-points): 15 s on 16 vCPUs (Intel Xeon).", "r²SCAN+rVV10 single point with band energies (6 atoms, 4×4×4 k-mesh, bands at 44 k-points): 32 s on 4 vCPUs (Intel Xeon).", "r²SCAN+rVV10+SOC single point with band energies (6 atoms, 45 k-points, bands at 11 k-points): 12 s on 16 vCPUs (Intel Xeon).", "Together these used 22 vCPU-minutes."]}}